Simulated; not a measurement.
{"formula": "CuGaCl4", "space_group": "P-42c", "property": "effective masses", "method": {"name": "r²SCAN without spin–orbit coupling or phonons, as the bare bands' conductivity masses, averaged over each edge's carriers at 300 K", "program": "The DFT code and BoltzTraP2 26.3.1", "known_error": "We have no test on bands as narrow as its holes', whose masses depend strongly on the functional, and whose real carriers often hop as small polarons, while in our tests the electrons' masses of 12 semiconductors were 8% off HSE06's."}, "notes": ["A carrier's mass is the harmonic mean over directions.", "The distance to the next band is the least at one k-point, among the states within 0.1 eV of the edge.", "A density-of-states mass gives the effective density of states at 300 K, and can lie under the conductivity mass where a band isn't parabolic.", "The remaining notes are on the crystal's structure and ground state.", "r²SCAN puts Cu's and Ag's filled d levels too high, so such a compound's gap is typically 1 to 2 eV too narrow, and can close."], "structure": {"cell": {"a": 5.43, "c": 10.141}, "sites": [["Cu", "2e", 0, 0, 0], ["Ga", "2b", 0.5, 0, 0.25], ["Cl", "8n", 0.2358, 0.2665, 0.6261]], "relaxed_in": "r²SCAN", "starting_structure": "a measured one from the Crystallography Open Database"}, "values": {"electron_mass_mₑ": 0.53, "electron_masses_by_direction_mₑ": {"in the ab plane": 0.54, "along c": 0.51}, "electron_density_of_states_mass_mₑ": 0.51, "effective_density_of_conduction_states_at_300_K_per_cm3": 9.3e+18, "conduction_bottom_at": "Γ", "distance_to_the_next_conduction_band_eV": 0.79, "hole_mass_mₑ": 16, "hole_masses_by_direction_mₑ": {"in the ab plane": 20, "along c": 11}, "hole_density_of_states_mass_mₑ": 9.8, "effective_density_of_valence_states_at_300_K_per_cm3": 7.7e+20, "valence_top_at": "M", "distance_to_the_next_valence_band_eV": 0.0}, "ground_state": {"method": "r²SCAN", "program": "dft", "energy_above_hull_meV_per_atom": 0, "magnetic_order": "none"}, "run_times": {"this_property": ["r²SCAN single point with band energies (12 atoms, 36 k-points, bands at 30 k-points): 23 s on 4 vCPUs (AMD EPYC).", "r²SCAN single point with band energies, 4 runs (12 atoms, 36 k-points): from 11 s (bands at 64 k-points) to 26 s (bands at 320 k-points) on 16 vCPUs (AMD EPYC), summing to 69 s.", "BoltzTraP2, band interpolation and Boltzmann transport (12 atoms, 9 bands, 156 irreducible k-points): 4 s on 4 vCPUs (AMD EPYC).", "Together these used 20 vCPU-minutes."]}}